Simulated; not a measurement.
{"formula": "FeNi3Pt", "space_group": "P-1", "property": "Bader charges", "method": {"name": "r²SCAN, with Bader's analysis of the density", "program": "our DFT code", "known_error": "In our tests on over 100 crystals, our DFT code's and VASP's mean charges of an element differed by 0.01 e in the median, and by about 0.3 e at most, in perchlorates, where our DFT code's match a calculation with all the electrons."}, "notes": ["Sites are numbered by element in the order of the structure's list, and are given only where an element's atoms differ by 0.05 e or more.", "A Bader charge is not an oxidation state: in a salt it's usually smaller, and in an alloy it also counts how the atoms share the space.", "Our own script averages the atoms' charges, and gives any maximum of the density on a bond between two like atoms of a non-metal or metalloid to those atoms.", "Electrons between the atoms, as in an electride, count as an atom's unless the density has a maximum there.", "The values leave out spin–orbit coupling.", "The remaining notes are on the crystal's structure and ground state.", "r²SCAN puts the magnetic metals Cr, Fe and Co too low in energy beside many of their compounds, so one that has been made can seem unstable, most of all where that element is among its competing phases.", "r²SCAN can give a metal moments that are too large, or that the real one lacks, and can choose the wrong order."], "values": {"mean_charges_e": {"Fe": 0.56, "Ni": 0.06, "Pt": -0.74}, "charges_of_unlike_sites_e": {"Ni1": 0.04, "Ni2": 0.17, "Ni3": -0.03}, "mean_basin_volumes_Å3": {"Fe": 10.2, "Ni": 10.8, "Pt": 16.9}}, "structure": {"cell": {"a": 4.435, "b": 4.442, "c": 6.777, "alpha": 70.75, "beta": 71.01, "gamma": 80.65}, "sites": [["Fe", "2i", 0.1733, 0.2367, 0.4447], ["Ni", "2i", 0.254, 0.757, 0.7444], ["Ni", "2i", 0.3579, 0.2447, 0.0504], ["Ni", "2i", 0.4453, 0.7483, 0.3573], ["Pt", "2i", 0.0478, 0.7346, 0.1591]], "relaxed_in": "r²SCAN", "starting_structure": "a calculated one from the Alexandria database"}, "ground_state": {"method": "r²SCAN", "program": "our DFT code", "energy_above_hull_meV_per_atom": 66, "magnetic_order": "ferromagnetic"}, "run_times": {"this_property": ["Our DFT code, r²SCAN single point with Bader charges (10 atoms, 847 k-points, spin-polarised): 3.8 min on 16 vCPUs (Intel Xeon)."]}}